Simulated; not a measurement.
{"formula": "CsK2OsO4", "space_group": "I-4m2", "property": "orbital make-up of the electronic states", "method": {"name": "r²SCAN, with Löwdin's projections of the states", "program": "our DFT code", "known_error": "In our tests on 61 crystals, our DFT code and VASP agreed within 0.05 eV on a centre and 1 point on a share nine times in ten, but another choice of orbitals often changes a share by 10 to 60% of itself, and typically moves a centre by 0.1 eV, or by 0.3 for an early metal's d and 0.7 for a metal's p."}, "notes": ["Our DFT code projects the states on free atoms' orbitals, made orthogonal by Löwdin's method, and our own script averages over energy, so counts and shares are approximate.", "A shell's centre is the mean energy of the middle 80% of its filled states, over all its element's atoms, and its marks are the means around their 10% and 90% points. Its count includes its share of the bonds, so a formally empty shell has one too.", "What a shell has below the lowest energy that is counted, as in the 2s bands of N, O and F, is left out, so its count can be short.", "Energies are from the valence-band top, and states are counted down to −12 eV, or −17 for Cs 5p and K 3p. A shell may have gaps between its marks, so its centre is a mean and needn't be a level. Weight in a distant band can pull a mark far out, and the centre too.", "The shares of the highest filled and the lowest empty state are means over any states that are degenerate with them. Those within 0.3 eV can differ, since a flatter band nearby can outweigh that state.", "The rest of the states lies in shells that aren't named, such as most elements' outer s, or in no orbital, as between the atoms. Most metals' empty p shells aren't projected on, so their neighbours' counts and shares take in part of that weight.", "The empty d shell of Cs isn't projected on, so the other atoms' shares take in part of that weight.", "These states are calculated without spin–orbit coupling, which would split Cs 5p and Os 5d.", "The remaining notes are on the crystal's structure and ground state.", "The magnetic orders were compared without spin–orbit coupling, which is strong on Os, and can change which is lowest.", "r²SCAN can choose the wrong magnetic order, or give one to a crystal that really has none."], "caution": "The crystal's structure or ground state is in some doubt; see the notes after the results.", "values": {"filled_shells": {"Cs 5p": {"electrons_per_atom": 5.9, "centre_eV": -8.28, "lower_mark_eV": -8.6, "upper_mark_eV": -6.5}, "K 3p": {"electrons_per_atom": 6.0, "centre_eV": -14.23, "lower_mark_eV": -14.4, "upper_mark_eV": -14.1}, "Os 5d": {"electrons_per_atom": 5.4, "centre_eV": -4.63, "lower_mark_eV": -6.9, "upper_mark_eV": -1.3}, "O 2p": {"electrons_per_atom": 4.9, "centre_eV": -3.7, "lower_mark_eV": -6.5, "upper_mark_eV": -1.9}}, "shares_within_0.3_eV_of_the_valence_band_top_percent": {"O 2p": 51, "Os 5d": 46, "the rest": 3}, "shares_within_0.3_eV_of_the_conduction_band_bottom_percent": {"Os 5d": 53, "O 2p": 43, "the rest": 4}, "shares_of_the_highest_filled_state_percent": {"O 2p": 52, "Os 5d": 45, "the rest": 2}, "shares_of_the_lowest_empty_state_percent": {"Os 5d": 53, "O 2p": 41, "the rest": 6}}, "structure": {"cell": {"a": 6.433, "c": 7.703}, "sites": [["Cs", "2a", 0, 0, 0], ["K", "2b", 0, 0, 0.5], ["K", "2c", 0, 0.5, 0.25], ["Os", "2d", 0, 0.5, 0.75], ["O", "8h", 0.2979, 0.7979, 0.25]], "relaxed_in": "r²SCAN", "starting_structure": "a calculated one from the Alexandria database"}, "ground_state": {"method": "r²SCAN", "program": "our DFT code", "energy_above_hull_meV_per_atom": 35, "magnetic_order": "antiferromagnetic", "kind_of_order_is_decided_in_this_method": false}, "notes_on_the_results": {"notes": ["The highest energy at which Cs 5p holds most of the states is −8.00 eV, and the next band begins 0.80 eV above that. The highest energy at which K 3p holds most of the states is −14.05 eV, and the next band begins 5.30 eV above that.", "The remaining notes are on the crystal's structure and ground state.", "The magnetic order is undecided, since the lowest states are too close to rank with confidence.", "The gap depends on the order: in r²SCAN and on the same k-points, another state, with a net moment of 1.0 μB per formula unit, has a gap that is 0.11 eV narrower.", "In its magnetic order, a distortion strains the crystal by up to 0.7% and shifts atoms by up to 0.03 Å, which is averaged out in the structure that is given.", "Without a U, the gap in r²SCAN of a compound with moments on an open d shell can be several times too narrow."]}, "run_times": {"this_property": ["Our DFT code, r²SCAN single point with density of states (16 atoms, 100 k-points, 600-point k-mesh for the density of states, spin-polarised): 3.3 min on 16 vCPUs (Intel Xeon)."]}}